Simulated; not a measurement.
{"formula": "CdGa4As4Se", "space_group": "R3m", "property": "point defect", "of": {"defect": "F on Se's site"}, "method": {"name": "r²SCAN supercell at one k-point, searched from several starting structures in PBEsol, corrected for its size, and set against HSE06's band edges", "program": "VASP 6.6.1, with our DFT code for the band edges and the permittivity, and pydefect 0.10.1 for the correction"}, "notes": ["Charges from +1 to −1 were calculated, in a supercell of 70 atoms whose images lie 10.7 Å apart. There, at one mean-value k-point, away from Γ, VASP relaxed eleven defect structures with PBEsol, and then, with r²SCAN, the best at each charge that the defect held. A relaxation stops, often at its first step in the second functional, once it is predicted to gain under 4 meV more in the first or 8 meV in the second, and that gain is counted. One that runs out of steps may have up to 50 meV left. The size correction (after Kumagai and Oba) uses a static permittivity of 13.3 to 13.4 by axis.", "Only the nearest neighbours are listed, so longer bonds may be left out."], "structure": {"cell": {"a": 4.042, "c": 50.452}, "sites": [["Cd", "3a", 0, 0, 0], ["Ga", "3a", 0, 0, 0.1964], ["Ga", "3a", 0, 0, 0.4004], ["Ga", "3a", 0, 0, 0.5941], ["Ga", "3a", 0, 0, 0.7984], ["As", "3a", 0, 0, 0.0513], ["As", "3a", 0, 0, 0.2453], ["As", "3a", 0, 0, 0.4493], ["As", "3a", 0, 0, 0.8473], ["Se", "3a", 0, 0, 0.6422]], "relaxed_in": "r²SCAN", "starting_structure": "a calculated one from the Materials Project"}, "values": {"host_band_gap_eV": 1.11, "stable_charges": [1, -1], "further_charges_may_be_stable": true, "transition_levels": [{"charges": "+1/-1", "above_valence_band_eV": 0.69, "below_conduction_band_eV": 0.42}], "formation_energy_with_fermi_level_at_valence_band_top_eV": {"+1": -0.04, "0": 0.73, "-1": 1.34}, "formation_energy_with_fermi_level_in_mid_gap_eV": 0.51, "growth_for_these_energies": {"favours_the_defect": "most", "chemical_potentials_from_elements_at_0_K_eV": {"F": -3.74, "Se": -1.53}, "in_equilibrium_with": ["the phases into which the crystal would decompose, in its place", "elemental Cd", "solid CdSe from the Materials Project", "solid CdF₂ from the Materials Project"]}, "capture_of_a_carrier": {"charge_before": -1, "captures": "hole", "zero_phonon_line_eV": 0.61, "relaxation_energy_eV": 0.22, "mean_phonon_energy_meV": 22, "huang_rhys_factor": 10.3, "classical_barrier_to_nonradiative_capture_eV": 0.17, "emission_peak_if_radiative_eV": 0.39, "emission_width_at_300_K_eV": 0.26}}, "ground_state": {"method": "r²SCAN", "program": "our DFT code", "energy_above_hull_meV_per_atom": 24, "magnetic_order": "none"}, "notes_on_the_results": {"notes": ["Aligned by the mean electrostatic potential, HSE06's valence-band top lies 0.16 eV below r²SCAN's, and its conduction-band bottom 0.22 eV above r²SCAN's, whose gap is 0.73 eV with the supercell's settings. Unless it is said below, a deep level stays put while those edges move, so its depth changes by that edge's shift.", "The level (+1/−1) takes more than one electron at once, but there the charge 0 lies 0.08 eV higher, so near that a negative U isn't shown.", "At a charge of +1, it has 1 Ga at 1.95 Å and 3 Cd at 2.78 Å, where Se had 1 Ga at 2.43 Å and 3 Cd at 2.64 Å, and lies 0.4 Å off the site. At a charge of −1, it has 1 Ga at 1.85 Å and 3 Cd at 2.68 Å, where Se had 1 Ga at 2.43 Å and 3 Cd at 2.64 Å, and lies 0.9 Å off the site.", "These energies put the crystal 24 meV per atom above its competing phases of other formulas, which is within the functional's error, so it is taken as level with them, which narrows the chemical potentials' range or fixes them.", "At a charge of −1 the defect can capture a hole from the valence-band top, which frees 0.61 eV. The atoms then move, by 3.5 amu^½ Å in mass-weighted distance, and give 0.22 eV to phonons, so the emission peaks at 0.39 eV. By the forces that set off that motion, the phonons' mean energy is 22 meV, and so the Huang–Rhys factor is 10. That makes the band 0.16 eV wide at half its height in the cold, and 0.26 eV at 300 K. The two states' parabolas cross 0.17 eV up, which is the classical barrier to capture without light. Any error in HSE06's gap passes into these energies. This capture is at the level (0/−1), 0.61 eV above the valence-band top and 0.50 eV below the conduction-band bottom. That isn't among the levels above, since the state at a charge of 0 misses being stable by 0.08 eV where it comes nearest. In that state, with one unpaired electron and 64% of the atoms' spin on three Cd, three As and one F, it has 1 Ga at 1.91 Å and 3 Cd at 2.61 to 2.64 Å, where Se had 1 Ga at 2.43 Å and 3 Cd at 2.64 Å, and lies 0.7 Å off the site. Stiff modes rule the phonons' mean energy, so the Huang–Rhys factor is a lower bound. In our tests in GaN, this method's emission peaks were 0.15 to 0.9 eV too low.", "F₂ is taken as no richer than at 1000 K and 1 bar, and all else is at 0 K. With the Fermi level less than 0.04 eV above the valence-band top its energy is below zero, so it would form until it had pushed the Fermi level back.", "The remaining notes are on the crystal's structure and ground state.", "At its size, the gap in r²SCAN is typically 20 to 40% too narrow, by our tests, and can be under half the real one."], "on_the_method": {"known_error": "Twenty donors' levels were 0.15 eV from measured ones on average, but the seven deeper than 0.1 eV were 0.4 off and the worst 1.4; formation energies were 0.5 eV off for Schottky and Frenkel pairs, nearly all in halides, and a like calculation of neutral oxygen vacancies was 0.8 eV off."}}, "run_times": {"this_property": ["Our DFT code, r²SCAN single point (10 atoms, 49 k-points): 10 s on 4 vCPUs (AMD EPYC).", "Our DFT code, HSE06 single point with band energies (10 atoms, 100 k-points, bands at 1 k-point): 60 min on 16 vCPUs (AMD EPYC).", "Our DFT code, r²SCAN single point with band energies (10 atoms, 100 k-points, bands at 4 k-points): 12 s on 4 vCPUs (AMD EPYC).", "Our DFT code, r²SCAN DFPT Γ-point phonons, permittivity and Born charges with their ground state (10 atoms, 196 k-points, further k-points of its own for the field's response): 2.5 min on 16 vCPUs (AMD EPYC).", "pydefect, finite-size charge corrections, 11 runs: 2 to 3 s each on 4 vCPUs (AMD EPYC), summing to 27 s.", "Its runs, timed or not, include those on the perfect crystal, and any on an element, but not those behind its hull of competing phases."]}}